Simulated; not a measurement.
{"formula": "RhAl5", "space_group": "Pmma", "property": "relaxed structure and formation energy", "method": {"name": "r²SCAN", "program": "dft", "known_error": "On alloys and other crystals with few anions or none in our tests, it missed measured formation enthalpies by 0.05 eV per atom and volumes by 1.5% on average. Its competing phases and elements may have used any of our builds. Put on one zero, their energies agreed within 0.13 meV per atom in nine of ten, but about one magnetic run in fifty ended in another state."}, "notes": ["A learned potential took the relaxation's first steps, and DFT finished it. No distortion of lower symmetry was looked for, except any that an order of spins or orbitals brings, so the crystal may be unstable against one.", "The hull is built from a list of measured and predicted phases of these elements, in the same method. Most of those were relaxed by a learned potential and then loosely by DFT, which in a few left the potential's cell as it was.", "In our tests the cohesive energies of 22 transition metals missed by 0.4 eV per atom on average, and a compound carries its elements' errors in proportion.", "The states at the Fermi level are averaged over about 0.1 eV.", "A label such as Al1 counts that element's sites, in the structure's order.", "The formation energy is relative to fcc Rh and fcc Al."], "structure": {"cell": {"a": 7.922, "b": 3.874, "c": 6.419}, "sites": [["Rh", "2e", 0.25, 0, 0.2187], ["Al", "2a", 0, 0, 0], ["Al", "2e", 0.25, 0, 0.6028], ["Al", "2f", 0.25, 0.5, 0.9306], ["Al", "4j", 0.0537, 0.5, 0.3085]], "relaxed_in": "r²SCAN", "before_relaxation": {"source": "a calculated one from the Alexandria database", "space_group": "Pmma", "cell": {"a": 8.02, "b": 3.799, "c": 6.586}, "sites": [["Rh", "2e", 0.25, 0, 0.2118], ["Al", "2a", 0, 0, 0], ["Al", "2e", 0.25, 0, 0.5931], ["Al", "2f", 0.25, 0.5, 0.9226], ["Al", "4j", 0.0488, 0.5, 0.3103]]}}, "values": {"formation_energy_eV_per_atom": -0.395, "energy_above_hull_meV_per_atom": 79, "cohesive_energy_eV_per_atom": 4.29, "band_gap_eV": 0.0, "states_at_fermi_level_per_eV_per_atom": 0.23, "unenhanced_sommerfeld_coefficient_mJ_per_K2_per_mol_of_atoms": 0.54, "density_g_per_cm3": 4.01, "volume_Å3_per_atom": 16.41, "magnetic_order": "none", "dimensions_of_bonding": 3, "is_polar": false, "nearest_neighbours_Å": {"Rh–Al": 2.43}, "neighbours": {"Rh": "9 Al at 2.43 to 2.68 Å", "Al1": "2 Rh at 2.43 Å (180° apart) and 8 Al (4 at 2.80 and 4 at 2.81 Å)", "Al2": "1 Rh at 2.47 Å and 12 Al at 2.86 to 3.23 Å", "Al3": "2 Rh at 2.68 Å and 10 Al at 2.81 to 2.88 Å [distorted cuboctahedron]", "Al4": "2 Rh at 2.55 Å and 10 Al at 2.60 to 3.14 Å"}, "shortest_distances_of_other_pairs_Å": {"Rh–Rh": 3.87}, "lowest_mixture_of_other_formulas": [{"formula": "Rh2Al9", "space_group": "P2_1/c", "share_of_atoms": 0.917, "formation_energy_eV_per_atom": -0.517, "structure_is_from": "the Materials Project"}, {"formula": "Al", "share_of_atoms": 0.083}], "energy_above_that_mixture_meV_per_atom": 79}, "notes_on_the_results": {"notes": ["Another structure of this formula, one from Alexandria in space group I4/mcm, lies 66 meV per atom below the crystal. That structure has a formation energy of −0.461 eV per atom and 16.4 Å³ per atom, and is listed with 12 atoms in its primitive cell. On its own mesh of k-points, that structure's gap is zero in r²SCAN.", "No moments survive from a start with parallel spins."]}, "run_times": {"relaxation_and_ground_state": ["The learned potential PET-MAD, first guess at the structure, which DFT may not use (12 atoms): 17 s on 4 vCPUs (Intel Xeon).", "r²SCAN single point, 3 runs (12 atoms): from 6 s (54 k-points, spin-polarised) to 8 s (168 k-points, spin-polarised, light settings) on 4 vCPUs (AMD EPYC), summing to 20 s.", "r²SCAN single point (12 atoms, 480 k-points): 7 s on 16 vCPUs (AMD EPYC).", "r²SCAN relaxation, 2 runs (12 atoms): 5 s (200 k-points, 7 steps) and 9 s (480 k-points, 4 steps) on 16 vCPUs (AMD EPYC).", "r²SCAN single point with band energies (12 atoms, 240 k-points, bands at 204 k-points): 11 s on 16 vCPUs (Intel Xeon).", "Together these used 11 vCPU-minutes."]}}